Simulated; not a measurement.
{"formula": "Sn", "space_group": "Fm-3m", "property": "thermal expansion", "method": {"name": "harmonic phonons by finite displacements in r²SCAN", "program": "Our DFT code for the forces and phonopy 4.13 for the interpolation, with our own scripts for the force constants and sums", "known_error": "In our tests of r²SCAN, 11 of 136 crystals with a measured structure had an imaginary mode, and in 7 crystals whose lowest mode was at 20i to 73i cm⁻¹, VASP's lay within 9 cm⁻¹ of it."}, "notes": ["The electrons are smeared by 0.15 eV, which weakens any anomaly that comes from the Fermi surface.", "In a metal an imaginary mode can depend on the functional: in our test on a compound without moments, one of about 70i cm⁻¹ in r²SCAN was a real 75 in PBEsol.", "The k-points can move a metal's low modes far: in our tests a denser mesh raised one by half in one metal, and made a large imaginary one real in another.", "The values leave out spin–orbit coupling.", "The remaining notes are on the crystal's structure and ground state.", "r²SCAN puts grey tin, the reference for Sn, about 0.1 eV per atom too far below white tin, the metal (against the real difference in Mehl et al., arXiv:2010.07168). So a metal's formation energy can be about 0.1 eV too high for each Sn atom, as our fit to measured intermetallics also finds, with a wide scatter. That changes its energy above the hull only where elemental Sn is a competing phase."], "caution": "The crystal's structure or ground state is in some doubt; see the notes after the results.", "values": {"mean_linear_expansion_at_300_K_1e-6_per_K": null}, "structure": {"cell": {"a": 4.781}, "sites": [["Sn", "4a", 0, 0, 0]], "relaxed_in": "r²SCAN", "starting_structure": "a calculated one from the Materials Project"}, "ground_state": {"method": "r²SCAN", "program": "our DFT code", "energy_above_hull_meV_per_atom": 246, "magnetic_order": "none"}, "notes_on_the_results": {"notes": ["No expansion was calculated, since the quasi-harmonic approximation needs every phonon to be real.", "There are imaginary modes at 1 of the 11 wavevectors that were calculated. The lowest calculated mode is 47i cm⁻¹ at X. It moves the atoms mostly across the wavevector. So the crystal, as calculated, would distort at 0 K, unless zero-point motion prevents it. Heat can make such a structure stable, which harmonic phonons can't show.", "The remaining notes are on the crystal's structure and ground state.", "The crystal's relaxation began in space group Immm with 1 atom in the primitive cell, and ended within 0.03 Å of the higher symmetry of space group Fm-3m.", "Started from a learned potential's guess instead, DFT relaxes the crystal into another form, with space group I4/mmm and 27.22 Å³ per atom, which is 16 meV per atom lower.", "Another structure of this formula, a measured one (COD 9008568) in space group Fd-3m, lies 246 meV per atom below the crystal."]}, "run_times": {"this_property": ["Our DFT code, r²SCAN single point, 3 runs (1 atom, 8,192 k-points): 2 to 7 s each on 4 vCPUs, summing to 12 s.", "Our DFT code, r²SCAN single point, 11 runs: from 13 s (2 atoms, 4,096 k-points) to 72 s (8 atoms, 1,024 k-points) on 16 vCPUs, summing to 6.1 min.", "phonopy, phonon spectrum and thermal properties from given force constants (1 atom): 3 s on 4 vCPUs (AMD EPYC).", "phonopy, phonon density of states from given force constants (1 atom): 3 s on 4 vCPUs (AMD EPYC).", "Together these used 99 vCPU-minutes."]}}